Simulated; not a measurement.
{"formula": "SrVF6", "space_group": "P-1", "property": "band gap and magnetic moments under pressure", "method": {"name": "r²SCAN+U (U = 1 eV on V), from cells of slightly less and more volume with the shape and atoms relaxed, at 0 K", "program": "dft", "known_error": "In our tests of r²SCAN on nine mostly stiff crystals without moments, the gap's dE/d ln V was on average 1.0 eV from the measured one and its dE/dP 7 meV per GPa, though a soft crystal's error per GPa can be many times that, and those tests say nothing of a magnet's slopes."}, "notes": ["The remaining notes are on the crystal's structure and ground state.", "In our tests on five chlorides and bromides, the gap in r²SCAN with a U was up to 1.5 eV too narrow. We have tested no fluoride, whose gap may be several eV too narrow.", "r²SCAN+U can choose the wrong magnetic order, or give one to a crystal that really has none.", "A U can give moments to a compound with one d electron that really has none, as it does the metal SrVO₃, and VO₂, whose ions really pair.", "With a U, an order of the d orbitals can distort a crystal far more than it really does."], "caution": "Some of these results are doubtful; see the notes after them.", "values": {"gap_slope_with_pressure_meV_per_GPa": -11.9, "gap_slope_with_log_volume_eV": 0.59, "least_direct_gap_slope_with_log_volume_eV": 0.54, "log_moment_slope_with_log_volume": 0.03, "hydrostatic_bulk_modulus_GPa": 49.5}, "structure": {"cell": {"a": 4.626, "b": 4.646, "c": 4.819, "alpha": 98.12, "beta": 98.09, "gamma": 98.47}, "sites": [["Sr", "1a", 0, 0, 0], ["V", "1h", 0.5, 0.5, 0.5], ["F", "2i", 0.1886, 0.2582, 0.5767], ["F", "2i", 0.2504, 0.5716, 0.1878], ["F", "2i", 0.4251, 0.8165, 0.747]], "relaxed_in": "r²SCAN+U (U = 1 eV on V)", "starting_structure": "a calculated one from the Open Quantum Materials Database"}, "ground_state": {"method": "r²SCAN+U", "program": "dft", "energy_above_hull_meV_per_atom": 0, "band_gap_eV": 1.36, "magnetic_order": "ferromagnetic", "kind_of_order_is_decided_in_this_method": false}, "notes_on_the_results": {"notes": ["With 2% less and more volume (steps of 0.02 in ln V), and the shape and atoms relaxed, in the same magnetic order, the pressure changes by +1.06 and −0.92 GPa, which is a bulk modulus of 49.5 GPa. Each 1% of volume changes a by 0.32%, b by 0.32% and c by 0.38%, and the angles too.", "The r²SCAN+U gap changes by −12 meV when squeezed and by +12 meV when stretched, so dE/d ln V is 0.59 eV and dE/dP is −11.9 meV per GPa.", "The least direct gap changes by −11 meV when squeezed and by +10 meV when stretched, so its dE/d ln V is 0.54 eV and its dE/dP is −11.0 meV per GPa.", "The integral of the spin density's size, which is 0.14 μB per atom, changes by −0.07% when squeezed and by +0.05% when stretched, so d ln m/d ln V is 0.03. The net moment doesn't change.", "A slope of under 1 eV in the volume is within the method's error, so even its sign is unsure.", "The remaining notes are on the crystal's structure and ground state.", "The crystal's relaxation moved far from the starting structure.", "The crystal's relaxation began in space group Fm-3m with 8 atoms in the primitive cell, and didn't keep that symmetry.", "The magnetic order is undecided, since the lowest states are too close to rank with confidence.", "The gap depends on the order: in r²SCAN+U and on the same k-points, another state, with opposed spins and no net moment, has a gap that is 0.11 eV wider."]}, "run_times": {"this_property": ["r²SCAN+U relaxation in a fixed cell, 11 runs (8 atoms, 420 k-points, spin-polarised): from 11 s (1 step) to 84 s (5 steps) on 16 vCPUs, summing to 7.3 min.", "r²SCAN+U single point with band energies, 3 runs (8 atoms, 420 k-points, spin-polarised): from 13 s (bands at 147 k-points) to 15 s (bands at 150 k-points) on 16 vCPUs, summing to 42 s.", "Together these used 2.1 vCPU-hours."]}}